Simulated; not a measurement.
{"formula": "Rh2VSn", "space_group": "I4/mmm", "property": "relaxed structure and ground state", "method": {"name": "vdW-DF3-opt2", "program": "VASP 6.6.1", "in_general": "The crystal is relaxed with density functional theory in VASP, a plane-wave PAW code, using vdW-DF3-opt2, a nonlocal van der Waals functional, with spin. DFT starts from a learned potential's guess (PET-MAD or PET-OMat) where that lies near the starting structure, and from the starting structure too where the guess goes far. A few collinear magnetic orders are tried wherever a moment survives, and the relaxation keeps the starting symmetry unless such an order lowers it. All this is at 0 K, for perfectly ordered crystals, without zero-point energy, spin–orbit coupling or a Hubbard U. VASP gives the energies, forces and stresses, and our own optimiser moves the atoms and the cell, with the stress corrected for the finite cutoff.", "caveats": ["This functional's exchange is a GGA's, which makes a magnetic insulator's gap far too narrow, or closes it. In our test rev-vdW-DF2 gave NiCl₂ 1.0 eV, where HSE06 gave 4.2."]}, "notes": ["This functional's exchange is a GGA's, which makes a magnetic insulator's gap far too narrow, or closes it. In our test rev-vdW-DF2 gave NiCl₂ 1.0 eV, where HSE06 gave 4.2."], "caution": "Some of these results are doubtful; see the notes after them.", "values": {"volume_Å3_per_atom": 15.06, "density_g_per_cm3": 10.35, "formation_energy_eV_per_atom": -0.399, "band_gap_eV": 0.0, "magnetic_order": "ferromagnetic", "net_spin_moment_μB_per_formula_unit": 1.2, "largest_atomic_spin_moment_μB": 1.06}, "structure": {"cell": {"a": 4.045, "c": 7.365}, "sites": [["Rh", "4d", 0, 0.5, 0.25], ["V", "2a", 0, 0, 0], ["Sn", "2b", 0, 0, 0.5]], "relaxed_in": "vdW-DF3-opt2", "starting_structure": "a measured one from the Crystallography Open Database", "before_relaxation": {"space_group": "I4/mmm", "cell": {"a": 4.062, "c": 7.291}, "sites": [["Rh", "4d", 0, 0.5, 0.25], ["V", "2a", 0, 0, 0], ["Sn", "2b", 0, 0, 0.5]]}}, "measured": ["Measured at an unlisted temperature: a = 4.062 Å and c = 7.291 Å (Suits, Solid State Communications 18, 423, 1976; COD 1522974). The relaxed volume is 0.2% larger."], "notes_on_the_results": {"notes": ["Relaxed Rh₂VSn: space group I4/mmm, 4 atoms in the primitive cell, 15.06 Å³ per atom, 10.35 g/cm³", "Neighbours: Rh has 4 V at 2.74 Å, 4 Sn at 2.74 Å and 4 Rh at 2.86 Å [cuboctahedron]. V has 8 Rh at 2.74 Å and 4 Sn at 2.86 Å [cuboctahedron]. Sn has 8 Rh at 2.74 Å and 4 V at 2.86 Å [cuboctahedron].", "Formation energy: −0.399 eV per atom, from fcc Rh (space group Fm-3m), bcc V (space group Im-3m) and white Sn (space group I4_1/amd; vdW-DF3-opt2 puts this form 13 meV per atom lower than grey Sn).", "Magnetism: undecided, since the lowest states are too close to rank with confidence. One has opposed spins and no net moment, and the results here are for another, which is ferromagnetic, with a net moment of 1.20 μB per formula unit (μ₀M = 0.233 T). The moments within atomic spheres, whose radii are about 0.4 of each atom's shortest bond and so grow with it, are V 1.06 μB.", "This is the lowest state found from seven collinear starts. On the structure relaxed from parallel spins, rougher runs with fewer k-points give the states these energies in meV per V, by the share of V–V pairs that are opposed: parallel, 0; half at 4.04 Å, half at 4.67 Å and 5/9 at 7.38 Å, +5.6; none at 4.04 Å, all at 4.67 Å and 8/9 at 7.38 Å, +6.8; half at 4.04 Å, 1/4 at 4.67 Å and 2/3 at 7.38 Å, +19.4; all at 4.04 Å, half at 4.67 Å and 5/9 at 7.38 Å, +19.6. With each relaxed and with the full k-points, the best other state lies 4.8 meV per V higher. The list leaves out further states, from +25 up.", "Band gap (vdW-DF3-opt2): none, so it is a metal. The density of states at the Fermi level, averaged over about 0.1 eV, is 0.95 per eV per atom. Its spin polarisation is 75%, in favour of the majority spin."]}, "run_times": {"this_calculation": ["VASP, vdW-DF3-opt2 single point, 8 runs: from 32 s (4 atoms, 75 k-points, spin-polarised, light settings) to 19 min (8 atoms, 980 k-points, spin-polarised) on 16 vCPUs (AMD EPYC), summing to 29 min.", "VASP, vdW-DF3-opt2 single point, 2 runs (16 atoms, 128 k-points, spin-polarised, light settings): 3.9 to 4.6 min each on 32 vCPUs.", "The learned potential PET-OMat, finite-difference Hessian to precondition DFT's relaxation, 4 runs: from 8 s (8 atoms) to 12 s (4 atoms) on 4 vCPUs (AMD EPYC), summing to 43 s.", "VASP, vdW-DF3-opt2 relaxation, 4 runs (spin-polarised, 3 steps): from 2.7 min (4 atoms, 300 k-points) to 44 min (8 atoms, 980 k-points) on 16 vCPUs, summing to 62 min.", "VASP, vdW-DF3-opt2 single point with band energies (4 atoms, 1,960 k-points, bands at 196 k-points, spin-polarised): 3.4 min on 16 vCPUs (AMD EPYC).", "Together these used 30 vCPU-hours."]}}